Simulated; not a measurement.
{"formula": "Nd2ScCrO6", "space_group": "P2_1/c", "property": "orbital make-up of the electronic states", "method": {"name": "r²SCAN+U (U = 1 eV on Cr), with Löwdin's projections of the states", "program": "our DFT code", "known_error": "In our tests on eleven compounds of Cr to Ni, VASP's U, which acts on other orbitals than our DFT code's, gave the d states 1 to 9 points more of the valence edge, in one made the lowest empty state another band's, and moved the d states' centre up by up to 0.4 eV and the anion's p down by up to 0.6 in the five where those were compared, while another choice of orbitals often changes a share by 10 to 60% of itself."}, "notes": ["Our DFT code projects the states on free atoms' orbitals, made orthogonal by Löwdin's method, and our own script averages over energy, so counts and shares are approximate.", "A shell's centre is the mean energy of the middle 80% of its filled states, over all its element's atoms, and its marks are the means around their 10% and 90% points. Its count includes its share of the bonds, so a formally empty shell has one too.", "What a shell has below the lowest energy that is counted, as in the 2s bands of N, O and F, is left out, so its count can be short.", "Energies are from the valence-band top, and states are counted down to −12 eV. A shell may have gaps between its marks, so its centre is a mean and needn't be a level. Weight in a distant band can pull a mark far out, and the centre too.", "The U lowers the filled states of the shell that it acts on and raises the empty ones, so these figures depend on its size.", "The shares of the highest filled and the lowest empty state are means over any states that are degenerate with them. Those within 0.3 eV can differ, since a flatter band nearby can outweigh that state.", "The rest of the states lies in shells that aren't named, such as most elements' outer s, or in no orbital, as between the atoms. Most metals' empty p shells aren't projected on, so their neighbours' counts and shares take in part of that weight.", "The d shells of Nd and Sc are wide enough to take in part of the neighbours' states, so their weight in the filled states can be too high.", "The remaining notes are on the crystal's structure and ground state.", "Nd is calculated as trivalent, with its 4f electrons held in the core, so their moment and levels are left out. Its PAW file is pslibrary's, regenerated with an added f projector that was set by agreement with VASP.", "In our tests on oxides, the gap in r²SCAN with a U missed measured ones by 0.5 eV on average, and was about as often too wide as too narrow.", "r²SCAN+U can choose the wrong magnetic order, or give one to a crystal that really has none."], "values": {"filled_shells": {"Nd 5d": {"electrons_per_atom": 1.2, "centre_eV": -3.43, "lower_mark_eV": -4.8, "upper_mark_eV": -1.7}, "Sc 3d": {"electrons_per_atom": 1.2, "centre_eV": -3.47, "lower_mark_eV": -4.7, "upper_mark_eV": -1.9}, "Cr 3d": {"electrons_per_atom": 4.1, "centre_eV": -2.08, "lower_mark_eV": -4.5, "upper_mark_eV": -0.1}, "O 2p": {"electrons_per_atom": 4.9, "centre_eV": -2.91, "lower_mark_eV": -4.5, "upper_mark_eV": -1.5}}, "shares_within_0.3_eV_of_the_valence_band_top_percent": {"Cr 3d": 60, "O 2p": 33, "Nd 5d": 3, "Sc 3d": 1, "the rest": 3}, "shares_within_0.3_eV_of_the_conduction_band_bottom_percent": {"Cr 3d": 54, "Sc 3d": 20, "O 2p": 11, "Nd 5d": 7, "the rest": 8}, "shares_of_the_highest_filled_state_percent": {"Cr 3d": 58, "O 2p": 37, "Nd 5d": 3, "Sc 3d": 1, "the rest": 2}, "shares_of_the_lowest_empty_state_percent": {"Cr 3d": 50, "Sc 3d": 25, "Nd 5d": 13, "O 2p": 6, "the rest": 6}}, "structure": {"cell": {"a": 5.5, "b": 5.669, "c": 9.575, "beta": 124.8}, "sites": [["Nd", "4e", 0.2638, 0.0528, 0.7502], ["Sc", "2a", 0, 0, 0], ["Cr", "2d", 0.5, 0, 0.5], ["O", "4e", 0.1622, 0.0287, 0.2559], ["O", "4e", 0.2594, 0.7005, 0.0493], ["O", "4e", 0.352, 0.2104, 0.0502]], "relaxed_in": "r²SCAN+U (U = 1 eV on Cr)", "starting_structure": "a calculated one from the Alexandria database"}, "ground_state": {"method": "r²SCAN+U", "program": "our DFT code", "energy_above_hull_meV_per_atom": 5, "magnetic_order_without_4f_moments": "antiferromagnetic"}, "run_times": {"this_property": ["Our DFT code, r²SCAN+U single point with density of states (20 atoms, 100 k-points, 700-point k-mesh for the density of states, spin-polarised): 2.8 min on 16 vCPUs (Intel Xeon)."]}}